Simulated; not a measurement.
{"formula": "Sm3InS6", "space_group": "Pnnm", "property": "effective masses", "method": {"name": "r²SCAN without spin–orbit coupling or phonons, as the bare bands' conductivity masses, averaged over each edge's carriers at 300 K", "program": "Our DFT code and BoltzTraP2 26.3.1", "known_error": "We have no test with 4f electrons in the core, and in our tests against HSE06 with spin–orbit coupling, r²SCAN's mean masses were 8% off for the electrons of 12 semiconductors and 13% off for the holes of nine, which were mostly too light."}, "notes": ["A carrier's mass is the harmonic mean over directions.", "The distance to the next band is the least at one k-point, among the states within 0.1 eV of the edge.", "Spin–orbit coupling on its heavy atoms can change the masses markedly.", "Real 4f levels, which are left out, can lie within the gap, and then take the place of a band edge.", "The remaining notes are on the crystal's structure and ground state.", "Sm is calculated as trivalent, with its 4f electrons held in the core, so their moment and levels are left out. Its PAW file is pslibrary's, regenerated with an added f projector that was set by agreement with VASP.", "Sm's empty 4f level may really lie below the conduction band, and narrow the gap.", "The gap in r²SCAN is typically 20 to 30% too narrow, by our tests."], "caution": "The crystal's structure or ground state is in some doubt; see the notes after the results.", "structure": {"cell": {"a": 13.71, "b": 16.648, "c": 3.918}, "sites": [["Sm", "4g", 0.2482, 0.106, 0], ["Sm", "4g", 0.3111, 0.8539, 0], ["Sm", "4g", 0.4597, 0.2769, 0], ["In", "2a", 0, 0, 0], ["In", "2c", 0, 0.5, 0], ["S", "4g", 0.1114, 0.2528, 0], ["S", "4g", 0.1121, 0.8851, 0], ["S", "4g", 0.182, 0.7135, 0], ["S", "4g", 0.1896, 0.4801, 0], ["S", "4g", 0.4054, 0.5839, 0], ["S", "4g", 0.4794, 0.1034, 0]], "relaxed_in": "r²SCAN", "starting_structure": "a calculated one from the Materials Project"}, "values": {"electron_mass_mₑ": 0.56, "electron_masses_by_direction_mₑ": {"along c": 0.33, "along a": 0.6, "along b": 1.4}, "electron_density_of_states_mass_mₑ": 0.65, "effective_density_of_conduction_states_at_300_K_per_cm3": 1.3e+19, "conduction_bottom_at": "Γ", "distance_to_the_next_conduction_band_eV": 0.0, "hole_mass_mₑ": 1.6, "hole_masses_by_direction_mₑ": {"along b": 0.99, "along c": 2.2, "along a": 2.5}, "hole_density_of_states_mass_mₑ": 3.1, "effective_density_of_valence_states_at_300_K_per_cm3": 1.4e+20, "valence_top_at": "Γ", "distance_to_the_next_valence_band_eV": 0.0}, "ground_state": {"method": "r²SCAN", "program": "our DFT code", "energy_above_hull_meV_per_atom": 0, "magnetic_order_without_4f_moments": "none"}, "notes_on_the_results": {"notes": ["The remaining notes are on the crystal's structure and ground state.", "The crystal's relaxation moved far from the starting structure.", "The crystal's relaxation began in space group P2_12_12 with 40 atoms in the primitive cell, and ended within 0.03 Å of the higher symmetry of space group Pnnm."]}, "run_times": {"this_property": ["Our DFT code, r²SCAN single point with band energies, 6 runs (40 atoms, 12 k-points): from 24 s (bands at 22 k-points) to 4.2 min (bands at 320 k-points) on 16 vCPUs (AMD EPYC), summing to 15 min.", "BoltzTraP2, band interpolation and Boltzmann transport (40 atoms, 13 bands, 455 irreducible k-points): 10 s on 4 vCPUs (Intel Xeon).", "Together these used 3.9 vCPU-hours."]}}